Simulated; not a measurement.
{"material": "GaN with Mg on 4.17% of the cation sites and Zr on 4.17% of the cation sites, stress-free", "series": ["Wurtzites with 2 Mg on cation sites and 2 Zr on cation sites, in a cell of 48 formula units, stress-free: the host changes", "GaN with 2 Mg on cation sites and 2 X on cation sites, in a cell of 48 formula units, stress-free: the element X changes", "GaN with 2 X on cation sites and 2 Zr on cation sites, in a cell of 48 formula units, stress-free: the element X changes", "GaN with n Mg on cation sites and n Zr on cation sites, in a cell of 48 formula units, stress-free: the number n changes"], "method": "Plane-wave PAW DFT in our DFT code, with static nuclei, in a neutral periodic cell of 48 formula units, Ga44Mg2Zr2N48. Structures were searched with the learned potential PET-MAD, which also proposed the steps, and relaxed on r²SCAN+rVV10's forces at the k-point (¼, ¼, ¼). Values in r²SCAN, PBEsol and LDA are each relaxed again in that functional, on its own lattice, and HSE06's are single points on the r²SCAN+rVV10 structures. Energies, gaps and charges are taken on four k-points that include Γ, after a search for lower electronic states, which also tries spin in the main method, and in the others if the gap is narrow. A gap is between the last filled and the first empty level there, a defect's included. The smooth cutoff is centred at 570 eV, or 510 eV in HSE06. The cell's size and c/a are free, and it keeps its hexagonal shape. The cations are in one fixed quasi-random arrangement. Coordinations are Hoppe's effective ones, with their weighted bond lengths. The dopants' and vacancies' sites aren't searched again in the reversed state, so it can differ in energy. Uniform reversal is a climbing elastic band on which the columns of atoms along c are held in step. The atoms are otherwise free. A barrier is its top over the starting state. That top wasn't tested for a second unstable direction, so a lower way may lie beside it. The polarisation is half the charge that a reversal moves along c, by Berry phases. Those phases, and the images' and the reversed state's energies, are at (¼, ¼, ¼). The steepest slope is the field along c at which the band's own path would run downhill throughout. Nothing is relaxed in a field, so it only estimates the intrinsic coercive field. Real films switch by nuclei and moving walls, at lower fields. The free path holds no atoms, and its barrier depends on the cell's size. It was searched with PET-MAD, on which its way between the saddles rests. The other methods have only the saddle that is highest in the main one.", "known_errors": ["The checks against measurements give mean differences, for r²SCAN+rVV10 unless another method is named. Our marks were set beforehand. A value's is in brackets, and changes between compositions or stresses have to be within 50% of their size, with 80% going the right way.", "The polarisation, against the remanent one of AlScN, AlBN, AlYN, AlGdN, GaScN and ZnMgO films: 7% off on 15 values (mark 10%); the changes are 37% off; 6 of 6 go the right way. This met our marks.", "The steepest slope of a uniform reversal's energy against its polarisation, in stress-free cells, against alloy films' coercive fields: 4.0 times as large on 9 values (mark 50%). This missed our marks. In clamped AlScN it's 6 times. Films switch by nuclei and moving walls.", "That slope's relative changes, against those of coercive fields: the changes are 39% off; 12 of 14 go the right way. This met our marks.", "Barriers have no measured values. Other dopants weren't checked, nor the effects of vacancies.", "VASP's r²SCAN+rVV10 differs by 1% on 6 barriers (of 228 meV per formula unit on average).", "In undoped crystals, on 24 barriers (of 409 meV per formula unit on average), the differences from the RPA are 3% for r²SCAN+rVV10, 4% for r²SCAN, 8% for PBEsol, 4% for LDA and 2% for HSE06.", "The free path is searched twice, the second time harder, and the lower sound one is kept. ", "Our DFT code warns that the Berry phases' mesh is coarse, but 2×2×4 k-points changed 7 polarisations by 0.2% at most.", "Another quasi-random arrangement of the dopants changed 12 uniform barriers by 4% on average, and 19 meV per formula unit at most."], "starting_state": {"r²SCAN+rVV10": {"a_A": 3.202, "c_A": 5.189, "c_over_a": 1.62, "mean_u": 0.378, "least_and_most_buckling_of_a_column_A": [0.56, 0.66], "volume_per_cation_site_A3": 23.04, "by_element": {"Ga": {"coordination": 4.0, "bond_A": 1.947, "bader_charge_e": 1.66}, "Mg": {"coordination": 4.0, "bond_A": 2.045, "bader_charge_e": 1.7}, "Zr": {"coordination": 4.0, "bond_A": 2.056, "bader_charge_e": 2.31}, "N": {"coordination": 4.0, "bond_A": 1.954, "bader_charge_e": -1.69}}}, "gap_eV": {"r²SCAN+rVV10": 2.39, "HSE06": 3.26}}, "uniform_reversal": {"by the layered hexagonal structure": {"motion": "Each buckled layer flattens, and buckles the other way.", "barrier_meV_per_formula_unit": {"r²SCAN+rVV10": 414.7, "r²SCAN": 421.2, "PBEsol": 393.5, "LDA": 408.3, "HSE06": 415.7}, "polarisation_uC_per_cm2": {"r²SCAN+rVV10": 130.8, "r²SCAN": 130.2, "PBEsol": 130.5, "LDA": 133.1}, "steepest_slope_as_a_field_there_and_back_MV_per_cm": {"r²SCAN+rVV10": [36.1, 35.2], "r²SCAN": [35.5, 34.6], "PBEsol": [34.6, 33.6], "LDA": [36.0, 35.1]}, "reversed_state's_energy_meV_per_formula_unit": {"r²SCAN+rVV10": 0.8, "r²SCAN": 0.8, "PBEsol": 0.9, "LDA": 0.9}, "r²SCAN+rVV10": {"anions'_mean_travel_against_the_cations_A": 1.265, "effective_charge_of_an_anion_over_that_travel_e": -2.98, "images": {"charge_switched_uC_per_cm2": [0.0, 6.8, 17.5, 34.9, 60.8, 93.9, 130.4, 167.2, 200.3, 226.2, 243.8, 254.7, 261.6], "energy_meV_per_formula_unit": [0.0, 20.8, 76.2, 160.9, 270.4, 373.1, 415.2, 372.6, 269.4, 160.1, 75.7, 20.8, 0.8], "largest_force_left_eV_per_A": 0.08}}, "top": {"r²SCAN+rVV10": {"a_A": 3.331, "c_A": 4.684, "c_over_a": 1.406, "mean_u": 0.4995, "least_and_most_buckling_of_a_column_A": [0.0, 0.01], "volume_per_cation_site_A3": 22.51, "by_element": {"Ga": {"coordination": 3.6, "bond_A": 1.945, "bader_charge_e": 1.7}, "Mg": {"coordination": 4.2, "bond_A": 2.078, "bader_charge_e": 1.71}, "Zr": {"coordination": 4.4, "bond_A": 2.09, "bader_charge_e": 2.34}, "N": {"coordination": 3.6, "bond_A": 1.955, "bader_charge_e": -1.73}}}, "gap_eV": {"r²SCAN+rVV10": 1.86, "HSE06": 2.68}}}}, "lowest_free_path_found": {"search": "PET-MAD relaxed 10 paths, towards 1 reversed state. The one that was kept, by its r²SCAN+rVV10 top, began as the route by the layered hexagonal structure, taken by single columns. It has 19 high summits in PET-MAD, of which r²SCAN+rVV10 refined 1.", "barrier_meV_per_formula_unit": {"r²SCAN+rVV10": 114.1, "r²SCAN": 107.9, "PBEsol": 107.0, "LDA": 114.4, "HSE06": 104.4}, "r²SCAN+rVV10": {"barrier_eV_per_cell": 5.48, "barrier_over_the_lowest_uniform_one": 0.28, "columns_at_the_top": {"under a fifth of the way": 7, "on their way": 1, "over four fifths of the way": 16}}, "top": {"r²SCAN+rVV10": {"a_A": 3.217, "c_A": 5.272, "c_over_a": 1.639, "mean_u": 0.5445, "least_and_most_buckling_of_a_column_A": [-0.68, 0.7], "volume_per_cation_site_A3": 23.62, "by_element": {"Ga": {"coordination": 3.9, "bond_A": 1.943, "bader_charge_e": 1.67}, "Mg": {"coordination": 3.9, "bond_A": 2.047, "bader_charge_e": 1.7}, "Zr": {"coordination": 4.0, "bond_A": 2.055, "bader_charge_e": 2.31}, "N": {"coordination": 3.9, "bond_A": 1.95, "bader_charge_e": -1.69}}}, "gap_eV": {"r²SCAN+rVV10": 2.15, "HSE06": 3.0}}}, "changes": {"from": "GaN, stress-free", "the barrier to uniform reversal by the layered hexagonal structure, in meV per formula unit": {"r²SCAN+rVV10": -75.5, "r²SCAN": -74.2, "PBEsol": -74.6, "LDA": -78.7, "HSE06": -74.0, "methods_agree_on_the_sign": "yes"}, "the barrier on the lowest free path found, in meV per formula unit": {"r²SCAN+rVV10": -12.1, "r²SCAN": -12.1, "PBEsol": -11.5, "LDA": -12.2, "HSE06": -12.0, "methods_agree_on_the_sign": "yes"}, "the polarisation that reverses by the layered hexagonal structure, in μC/cm²": {"r²SCAN+rVV10": -3.4, "r²SCAN": -3.3, "PBEsol": -3.2, "LDA": -3.5, "methods_agree_on_the_sign": "yes"}}, "r²SCAN+rVV10_structure_at_the_top_by_the_layered_hexagonal_structure": {"cell_A": [[9.994, 0.0, 0.0], [0.0, 11.54, 0.0], [0.0, 0.0, 9.367]], "fractional_positions": {"Ga": "0.0028 0.0002 0.9703; 0.1690 0.2474 0.9695; 0.0011 0.1671 0.2172; 0.1652 0.4159 0.2101; 0.9973 0.0002 0.4690; 0.1625 0.2493 0.4697; 0.9999 0.1670 0.7222; 0.1633 0.4157 0.7283; 0.9986 0.5003 0.9710; 0.1652 0.7538 0.9688; 0.0037 0.6666 0.2178; 0.1672 0.9183 0.2289; 0.9941 0.4990 0.4679; 0.1621 0.7527 0.4699; 0.0016 0.6652 0.7213; 0.1660 0.9182 0.7102; 0.3325 0.0007 0.9698; 0.4981 0.2461 0.9577; 0.3335 0.1675 0.2302; 0.5004 0.4099 0.2108; 0.5037 0.2484 0.4818; 0.3322 0.1637 0.7094; 0.3342 0.5000 0.9635; 0.4990 0.7545 0.9609; 0.3299 0.6686 0.2108; 0.4964 0.9213 0.2289; 0.5022 0.7540 0.4785; 0.3298 0.6697 0.7270; 0.4995 0.9201 0.7107; 0.6652 0.9989 0.9714; 0.8329 0.2480 0.9704; 0.6649 0.1661 0.2177; 0.8332 0.4119 0.2166; 0.6705 0.9992 0.4683; 0.8330 0.2480 0.4690; 0.6681 0.1628 0.7218; 0.8371 0.4147 0.7230; 0.6671 0.4982 0.9526; 0.8363 0.7522 0.9625; 0.8364 0.9205 0.2168; 0.6709 0.4971 0.4879; 0.8364 0.7517 0.4770; 0.6695 0.6690 0.7207; 0.8351 0.9191 0.7226", "Mg": "0.3323 0.0014 0.4694; 0.5010 0.4139 0.7294", "Zr": "0.3325 0.5003 0.4739; 0.6665 0.6652 0.2190", "N": "0.0014 0.0023 0.2161; 0.1662 0.2507 0.2173; 0.9984 0.1653 0.4710; 0.1546 0.4140 0.4659; 0.0003 0.0010 0.7227; 0.1661 0.2507 0.7215; 0.0003 0.1672 0.9679; 0.1676 0.4171 0.9722; 0.9982 0.5002 0.2144; 0.1662 0.7504 0.2177; 0.9990 0.6640 0.4716; 0.1569 0.9147 0.4673; 0.0001 0.4995 0.7241; 0.1649 0.7518 0.7206; 0.0002 0.6671 0.9670; 0.1672 0.9172 0.9715; 0.3318 0.0022 0.2194; 0.4993 0.2473 0.2183; 0.3322 0.1771 0.4708; 0.5097 0.4138 0.4708; 0.3315 0.9981 0.7197; 0.5013 0.2401 0.7206; 0.3327 0.1658 0.9686; 0.4993 0.4161 0.9683; 0.3343 0.5004 0.2228; 0.4912 0.7549 0.2183; 0.3333 0.6774 0.4693; 0.5090 0.9157 0.4713; 0.3252 0.5039 0.7140; 0.5009 0.7497 0.7204; 0.3332 0.6671 0.9682; 0.4989 0.9176 0.9680; 0.6669 0.9988 0.2161; 0.8340 0.2472 0.2191; 0.6685 0.1643 0.4674; 0.8329 0.4143 0.4684; 0.6689 0.9978 0.7231; 0.8328 0.2493 0.7199; 0.6669 0.1658 0.9716; 0.8329 0.4152 0.9707; 0.6662 0.4903 0.2176; 0.8430 0.7544 0.2200; 0.6682 0.6652 0.4662; 0.8341 0.9161 0.4683; 0.6761 0.5049 0.7225; 0.8352 0.7518 0.7190; 0.6671 0.6677 0.9729; 0.8343 0.9170 0.9706"}}, "run_times": ["one route's r²SCAN+rVV10 relaxations and elastic bands in our DFT code, with starts and steps from PET-MAD (96 atoms): 797 s on 8 vCPUs (AMD EPYC).", "a search for paths with PET-MAD, and its r²SCAN+rVV10 saddles in our DFT code, 2 runs (96 atoms): 3,638 to 6,511 s each on 16 vCPUs (Intel Xeon).", "r²SCAN+rVV10 single points in our DFT code, with a search for lower electronic states and Bader charges (96 atoms): 1,302 s on 8 vCPUs (Intel Xeon).", "the phases, bands and saddle relaxed again in r²SCAN, in our DFT code, with steps from PET-MAD (96 atoms): 1,392 s on 8 vCPUs (Intel Xeon).", "r²SCAN single points in our DFT code, with a search for lower electronic states (96 atoms): 770 s on 8 vCPUs (Intel Xeon).", "the phases, bands and saddle relaxed again in PBEsol, in our DFT code, with steps from PET-MAD (96 atoms): 959 s on 8 vCPUs (Intel Xeon).", "PBEsol single points in our DFT code, with a search for lower electronic states (96 atoms): 334 s on 8 vCPUs (Intel Xeon).", "the phases, bands and saddle relaxed again in LDA, in our DFT code, with steps from PET-MAD (96 atoms): 589 s on 8 vCPUs (Intel Xeon).", "LDA single points in our DFT code, with a search for lower electronic states (96 atoms): 85 s on 8 vCPUs (AMD EPYC).", "HSE06 single points in our DFT code, with a search for lower electronic states (96 atoms): 64 s on one H100.", "r²SCAN+rVV10 single points in our DFT code, with a search for lower electronic states and Berry phases (96 atoms): 866 s on 16 vCPUs (Intel Xeon).", "r²SCAN single points in our DFT code, with a search for lower electronic states and Berry phases (96 atoms): 624 s on 8 vCPUs (AMD EPYC).", "PBEsol single points in our DFT code, with a search for lower electronic states and Berry phases (96 atoms): 147 s on 8 vCPUs (AMD EPYC).", "LDA single points in our DFT code, with a search for lower electronic states and Berry phases (96 atoms): 314 s on 8 vCPUs (Intel Xeon)."]}